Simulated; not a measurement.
{"formula": "CdIn4P4S", "space_group": "R3m", "property": "Raman spectrum", "method": {"name": "harmonic modes at Γ, from force constants by displacements in r²SCAN+rVV10, and Born charges and Raman tensors by perturbation theory in r²SCAN, with Placzek's formula for a powder's areas at 532 nm and 300 K, off resonance", "program": "The DFT code, with our own scripts for the modes, their symmetries and their areas", "known_error": "In our tests on 40 insulators, half of 110 measured Raman lines were met within 1.4%, and nine in ten within 7%; the line of largest area was the one that is measured strongest in 8 of 10 crystals (whose spectra we took from memory), and no efficiency was set against a measured one."}, "notes": ["Strongest means of largest area. Widths aren't calculated, and a narrow line may stand taller."], "caution": "Some of these results are doubtful; see the notes after them.", "values": {"lines_allowed_by_symmetry": 18, "strongest_line_cm-1": 332, "strongest_line_percent_of_area": 22, "strongest_line_efficiency_1e-9_per_cm_per_sr": 630, "total_efficiency_1e-9_per_cm_per_sr": 2900, "lines": [{"frequency_cm-1": 36, "symmetry": "E", "area_percent_of_strongest": null, "kinetic_energy_and_motion": "In 52%, Cd 30%"}, {"frequency_cm-1": 37, "symmetry": "E", "area_percent_of_strongest": null, "kinetic_energy_and_motion": "In 56%, Cd 25%"}, {"frequency_cm-1": 47, "symmetry": "E", "area_percent_of_strongest": null, "kinetic_energy_and_motion": "In 70%, P 16%"}, {"frequency_cm-1": 52, "symmetry": "E", "area_percent_of_strongest": "<1", "kinetic_energy_and_motion": "In 82%, P 18%"}, {"frequency_cm-1": 92, "symmetry": "A1", "area_percent_of_strongest": 44, "kinetic_energy_and_motion": "In 69%, P 15%"}, {"frequency_cm-1": 95, "symmetry": "A1", "area_percent_of_strongest": 1, "kinetic_energy_and_motion": "In 62%, Cd 22%"}, {"frequency_cm-1": 149, "symmetry": "A1", "area_percent_of_strongest": 38, "kinetic_energy_and_motion": "In 61%, Cd 33%"}, {"frequency_cm-1": 154, "symmetry": "A1", "area_percent_of_strongest": "<1", "kinetic_energy_and_motion": "In 91%"}, {"frequency_cm-1": 213, "symmetry": "E", "area_percent_of_strongest": 44, "kinetic_energy_and_motion": "S 83%, Cd 17%"}, {"frequency_cm-1": 287, "symmetry": "A1", "area_percent_of_strongest": 24, "kinetic_energy_and_motion": "P 52%, S 26%, In 19%"}, {"frequency_cm-1": 305, "symmetry": "E", "area_percent_of_strongest": 82, "kinetic_energy_and_motion": "P 79%, In 20%"}, {"frequency_cm-1": 309, "symmetry": "E", "area_percent_of_strongest": 16, "kinetic_energy_and_motion": "P 80%, In 20%"}, {"frequency_cm-1": 312, "symmetry": "E", "area_percent_of_strongest": "<1", "kinetic_energy_and_motion": "P 82%, In 18%"}, {"frequency_cm-1": 315, "symmetry": "E", "area_percent_of_strongest": 5, "kinetic_energy_and_motion": "P 82%, In 18%"}, {"frequency_cm-1": 327, "symmetry": "A1", "area_percent_of_strongest": 28, "kinetic_energy_and_motion": "P 84%"}, {"frequency_cm-1": 329, "symmetry": "A1", "area_percent_of_strongest": "<1", "kinetic_energy_and_motion": "P 90%"}, {"frequency_cm-1": 332, "symmetry": "A1", "area_percent_of_strongest": 100, "kinetic_energy_and_motion": "P 79%"}, {"frequency_cm-1": 335, "symmetry": "A1", "area_percent_of_strongest": 70, "kinetic_energy_and_motion": "P 47%, S 38%"}], "optical_modes_by_where_symmetry_allows_them": {"Raman and infrared": "9A1 + 9E"}, "mean_electronic_permittivity": 8.76}, "structure": {"cell": {"a": 4.156, "c": 50.997}, "sites": [["Cd", "3a", 0, 0, 0], ["In", "3a", 0, 0, 0.1988], ["In", "3a", 0, 0, 0.3988], ["In", "3a", 0, 0, 0.5985], ["In", "3a", 0, 0, 0.7988], ["P", "3a", 0, 0, 0.0491], ["P", "3a", 0, 0, 0.2492], ["P", "3a", 0, 0, 0.4491], ["P", "3a", 0, 0, 0.8491], ["S", "3a", 0, 0, 0.6475]], "relaxed_in": "r²SCAN+rVV10", "starting_structure": "a calculated one, made by putting other elements into a structure from the Materials Project or the Crystallography Open Database and relaxing it with the learned potential PET-OMat"}, "ground_state": {"method": "r²SCAN+rVV10", "program": "dft", "energy_above_hull_meV_per_atom": 8, "magnetic_order": "none"}, "notes_on_the_results": {"notes": ["Its lines under 50 cm⁻¹ aren't counted among the strongest, in the shares or in the efficiencies. They lie close to the laser's own line, and their areas go nearly as the inverse square of an unsure frequency. As calculated, and in percent of the strongest line above 50 cm⁻¹, those areas are 4 at 36, 10 at 37 and 1 at 47 cm⁻¹.", "The line at 305 cm⁻¹ is 82% as strong as the strongest, so a small error could make them change places.", "In the vibration at 332 cm⁻¹, with the largest move of an atom taken as 0.1 Å, the first-order changes of length include +0.04 Å for In–S (2.50 Å long), +0.10 Å for Cd–P (2.50 Å long), −0.12 to +0.04 Å for In–P (2.53 to 2.57 Å long, and changing most at 2.57) and −0.02 Å for Cd–S (2.59 Å long).", "For the three strongest lines above 50 cm⁻¹, the sites with at least 15% of the kinetic energy are: P4 (45%) and P1 (31%) in the A1 line at 332 cm⁻¹; P1 (56%) and P3 (19%) in the E line at 305 cm⁻¹; S (38%) and P1 (28%) in the A1 line at 335 cm⁻¹. An element's sites are numbered in the structure's order.", "With a least direct gap of only 0.93 eV in r²SCAN+rVV10, the Raman strengths are rough, and in our test a gap of 1.2 eV gave ZnO the wrong strongest line. They grow fast as a gap narrows, so any error in the gap shows in them, and a laser of 2.33 eV that is near the real gap, or above it, gives other strengths, by resonance.", "Polar modes are given at their transverse frequencies, with only the Raman area that is scattered within about 15 cm⁻¹ of those. Their longitudinal and oblique waves scatter at other frequencies, up to 345 cm⁻¹, and are left out of the lines, the total and the shares.", "A separate calculation of its harmonic spectrum, by frozen waves, found no imaginary mode at its own wavevectors.", "The remaining notes are on the crystal's structure and ground state.", "At its size, the gap in r²SCAN+rVV10 is typically 20 to 40% too narrow, by our tests, and can be under half the real one."]}, "run_times": {"this_property": ["r²SCAN+rVV10 finite-difference Γ-point phonons with their ground state (10 atoms, 121 k-points): 65 s on 16 vCPUs (AMD EPYC).", "r²SCAN DFPT permittivity and Born charges with their ground state (10 atoms, 121 k-points, 400-point k-mesh for the density and further k-points of its own for the field's response): 3.0 min on 16 vCPUs (AMD EPYC).", "r²SCAN DFPT Raman tensors and χ⁽²⁾ with their ground state (10 atoms, 49 k-points, 1,323-point k-mesh for the density and further k-points of its own for the field's response): 5.4 min on 16 vCPUs (AMD EPYC).", "Together these used 2.5 vCPU-hours."]}}